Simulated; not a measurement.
{"formula": "Sc4Rh2PtGa", "space_group": "R-3m", "property": "optical response and colour of a metal", "method": {"name": "r²SCAN", "program": "dft", "known_error": "In our tests on 21 metals, its reflectance near 633 nm missed the measured one by 4 percentage points in the median, but by 19 to 28 in copper, TiN and AuAl₂, and in an earlier test by 38 in VN."}, "notes": ["The spectrum is that of independent particles, without local fields or spin–orbit coupling. The free electrons' damping isn't calculated, but taken as 0.1 eV. The transitions between bands are smeared by 0.1 eV, and their lifetimes, which would smooth peaks and dips, are left out.", "A reflectance is a flat surface's at normal incidence, and the colour is that of its mirror reflection in daylight. They and ε are means over polarisations. The film is free-standing and has that mean ε, and the sunlight is AM1.5G. The sphere is far smaller than the wavelength, and a value for a range is a mean over photon energy. The dip is the lowest clear local minimum from 390 to 750 nm, and its place is only rough.", "The lowest plasmon is taken as the first energy at which ε₁ rises through zero with an ε₂ under 2, or under 5 if that zero is sharp. The strongest peak of energy loss can lie far higher. Over 8 eV ε₁ often grazes zero, so the plasmon can be many eV wide, and another zero could have counted. Its energy hasn't been tested against measurement."], "structure": {"cell": {"a": 4.606, "c": 22.737}, "sites": [["Sc", "6c", 0, 0, 0.1231], ["Sc", "6c", 0, 0, 0.3737], ["Rh", "6c", 0, 0, 0.2499], ["Pt", "3a", 0, 0, 0], ["Ga", "3b", 0, 0, 0.5]], "relaxed_in": "r²SCAN", "starting_structure": "a calculated one from the Alexandria database"}, "values": {"unscreened_plasma_energy_of_free_electrons_eV": 4.96, "least_unscreened_plasma_energy_over_polarisations_eV": 4.9, "polarisation_of_plasmon_and_onset": "none, as they are those of the mean ε", "lowest_plasmon_eV": 13.01, "interband_onset_eV": null, "reflectance_percent": {"450 nm": 30, "550 nm": 33, "633 nm": 50, "650 nm": 53}, "permittivity_at_633_nm": {"ε1": -3.4, "ε2": 7.1}, "dip_in_reflectance": {"wavelength_nm": 460, "reflectance_percent": 29}, "interband_ε2": {"0.5 eV": 92, "0.75 eV": 52, "1 eV": 26, "1.25 eV": 14, "1.5 eV": 8.9, "2 eV": 6.7, "3 eV": 9.0, "5 eV": 13}, "plasmonic_quality_−ε1/ε2_at_633_nm": 0.48, "colour_CIELAB": {"L*": 67, "a*": 11, "b*": 7, "C*": 13}, "sunlight_absorbed_by_an_opaque_piece_percent": 40, "daylight_through_a_10_nm_film_percent": 52, "width_of_hyperbolic_range_eV": 0.0, "absorption_of_a_small_sphere_in_water_um2_per_um3": {"400 to 700 nm": 22, "700 to 1350 nm": 6.6}, "mean_interband_ε2_from_800_to_2500_nm": 33}, "ground_state": {"method": "r²SCAN", "program": "dft", "energy_above_hull_meV_per_atom": 54, "magnetic_order": "none"}, "notes_on_the_results": {"notes": ["The free electrons' plasma energy is 4.96 eV (4.9 across c and 5.1 along c). The mean ε₁ first rises through zero at 2.19 eV, but with an ε₂ of 6.5 that is too damped to count as a plasmon. The lowest zero that is sharp, or has little loss, is the plasmon at 13.01 eV.", "Up to 8 eV, the mean ε₂ of the transitions between bands has a local peak of 16 at 4.6 eV. It is already over 1 at 0.3 eV, the lowest energy that is looked at, so no onset is given. A clear window, in which it stays under 1 just above the plasmon, is looked for only where the plasmon lies under 5 eV.", "Between 0.5 and 5 eV, a small sphere of it in water absorbs with its most prominent peak at 2.05 eV, where its cross-section for each volume is 31 μm² per μm³ and ε is −2.1 + 6.4i. By 5 eV that cross-section has risen further, to 42. The sphere's plasmon needs ε₁ near −3.5 and a small ε₂."]}, "run_times": {"this_property": ["r²SCAN single point with independent-particle optics (8 atoms, 500 k-points, 133 bands, k·p interpolation between the k-points): 96 s on 4 vCPUs (AMD EPYC)."]}}